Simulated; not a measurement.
{"layers_of": "CO", "formula": "CO", "series": "Only the coverage changes.", "face": "ZrSi₂(021)", "about": "Part of a network of reactions for the thermal atomic layer deposition of ZrSi2 on itself. The slab was cut from the crystal at rev-vdW-DF2's lattice (a = 3.698, b = 14.789, c = 3.674 Å), and is 8.9 Å thick, with its lowest 56% of atoms held and Si outermost. In rev-vdW-DF2 it had the lowest surface energy, by only 2.8%, of 36 endings of 9 low-index faces that aren't polar, each in its smallest cell, at chemical potentials midway between those of the film's equilibria with its two neighbouring solids. In rev-vdW-DF2's tests of this slab with Cl, CO and an adatom, a finer k-mesh than the energies' moved an energy of adsorption by up to 0.02 eV (1.3%), a wider cell (where the site was the same) by 0.03 eV (2.3%), and more held layers by 0.10 eV (7.1%), where the percentages are of those energies' mean size. By rev-vdW-DF2's static energies this ending would take up more Si even at the film's Si-poor limit, so a lone fragment here binds to a face that would probably be partly covered.", "method": "Plane-wave PAW DFT in our DFT code. rev-vdW-DF2 made the structures and vibrations, from starts that learned potentials proposed, and r²SCAN+rVV10, optB88-vdW and RPBE are single points on those structures. optB88-vdW is close kin to rev-vdW-DF2, so their agreement shows little. RPBE has no dispersion, so it binds large fragments too weakly, to the slab and to each other. A star marks what is adsorbed. Energies are electronic, with no zero-point energy unless they say so. PET-MAD ran with D3 dispersion. The slab is Zr18Si36, with its lowest 30 atoms held, in a cell of 0.92 nm² by 25 Å, with a dipole correction. Its k-mesh is 2×2 shifted for structures and 3×3 for energies, which are extrapolated from a Gaussian smearing of 0.2 eV. Each energy had a search for lower electronic states. rev-vdW-DF2's also tested for a magnet, and the other methods have spin only where it found one. Each layer is the lowest that was found with every copy whole and touching the slab, and with no atom of the slab over about 1.8 Å from its site. It has to repeat with the cell, so an order that doesn't fit is missed. Copies may not come within bonding distance, of about 1.25 single bonds, except by metal, Si or B atoms, or as bare P. Nothing here tests a layer against breaking up, or against a compound of the film.", "known_errors": ["Against 9 binding energies of H, O and small molecules on Ru, Rh and Ir, derived from measurements, the mean absolute error was 0.33 eV (29% of the mean size) in rev-vdW-DF2, 0.49 (43%) in r²SCAN+rVV10, 0.33 (29%) in optB88-vdW and 0.29 (25%) in RPBE. In rev-vdW-DF2, all of them were too strong. RPBE's error is mostly that of NH₃ and two alkanes, which it binds too weakly or not at all. In rev-vdW-DF2, 7 differences between them of over 0.2 eV (0.61 on average) were 25% off, and 100% had the right sign. So rev-vdW-DF2 missed our pass mark (0.2 eV and 25%, with differences under 50% off and 85% right in sign). Trends between faces are barely tested. No measured case had a halogen, a precursor or a large ligand, or was on Mo or a compound.", "Against the 7 densest layers seen in vacuum on Ru and Rh, the mean absolute error was 0.10 of a layer (17% of the mean size) in rev-vdW-DF2, 0.14 (23%) in r²SCAN+rVV10, 0.10 (17%) in optB88-vdW and 0.08 (14%) in RPBE. Ours end where one more molecule binds by under 30 kT, partly at assumed temperatures, and Cl's and Br's were 56% and 31% too dense in rev-vdW-DF2, though slow sticking may limit the measured ones. Against 2 measured falls of binding with coverage on Ru, the mean absolute error was 0.18 eV (41% of the mean size) in rev-vdW-DF2, 0.15 (34%) in r²SCAN+rVV10, 0.18 (40%) in optB88-vdW and 0.07 (16%) in RPBE. So rev-vdW-DF2 met our pass mark (20% in the layers, and 0.2 eV and 50% in the falls). No measured case was of a large ligand, or on Mo or a compound.", "For 42 random fragments and faces, a search twice as long from another seed differed by 0.010 eV a copy on average over 216 counts (4% of their mean change with coverage), and 0.24 at worst, where no atom of the slab had moved by over 0.8 Å. Where one had, it was 0.037 eV a copy on average over 69 counts (11% of their mean change with coverage), and 0.23 at worst.", "In 54 random cases with no spin in the narrower cells, VASP's r²SCAN+rVV10 gave the changes in a copy's mean energy with coverage within 0.011 eV of this program's on average (2.4% of their mean size), and 0.05 eV at worst."], "search": "At each count the learned potential PET-MAD began 80 to 96 relaxations, of ordered and random arrangements and of changes to the lowest. Another learned potential also ranked the lowest, with short anneals. DFT relaxed up to 5 of each count, and a lower one may exist.", "reaction": "CO(g) → CO*", "how_to_read": "A further copy's energy is the mean for those added since the row before. Structures have z from the clean slab's highest atom. Only the last listed copy vibrates, with everything else still, and it needn't be a typical one.", "clean_face_in_rev-vdW-DF2": {"sides_Å": [[9.95, 0.0], [-3.76, 9.21]], "repeats_of_its_smallest_cell": 3, "work_function_eV": 4.95, "highest_atoms_Å": "Si 7.22 1.83 -2.34; Si -0.66 4.90 -2.34; Si 1.40 7.97 -2.34; Si 4.32 6.01 -1.93; Si -3.57 9.08 -1.93; Si 2.26 2.94 -1.93; Zr 6.62 4.46 -1.29; Zr -1.27 7.53 -1.29; Zr 4.56 1.40 -1.29; Zr -0.40 2.49 -1.06; Zr 1.67 5.56 -1.06; Zr 3.73 8.63 -1.06; Si 3.88 4.08 -0.41; Si 5.93 7.15 -0.41; Si 1.81 1.01 -0.41; Si 7.02 1.96 0.00; Si -0.86 5.03 0.00; Si 1.20 8.10 0.00"}, "layers": [{"copies": 1, "per_nm²": 1.1, "each_further_copy_eV": {"rev-vdW-DF2": -1.13, "r²SCAN+rVV10": -1.13, "optB88-vdW": -1.12, "RPBE": -0.7, "range": "0.43 eV, 42% of their mean size (0.01 eV without RPBE)", "signs": "agree"}, "in_rev-vdW-DF2": {"copies_by_their_bonds": {"C to 1 Zr": 1}, "bonds_to_the_slab_Å": {"C–Zr": "2.26"}, "mean_bader_charge_e": -0.35, "work_function_eV": 5.08, "largest_move_of_a_slab_atom_Å": 0.12, "the_last_copy's_wavenumbers_cm-1": "66 68 299 359 373 1958", "structure_Å": "C 0.59 10.74 1.07; O 0.48 10.81 2.22"}}, {"copies": 4, "per_nm²": 4.4, "each_further_copy_eV": {"rev-vdW-DF2": -1.12, "r²SCAN+rVV10": -1.12, "optB88-vdW": -1.11, "RPBE": -0.67, "range": "0.45 eV, 45% of their mean size (0.01 eV without RPBE)", "signs": "agree"}, "mean_of_all_copies_eV": {"rev-vdW-DF2": -1.12, "r²SCAN+rVV10": -1.12, "optB88-vdW": -1.11, "RPBE": -0.68}, "in_rev-vdW-DF2": {"copies_by_their_bonds": {"C to 1 Zr": 4}, "bonds_to_the_slab_Å": {"C–Zr": "2.25 to 2.27"}, "to_the_nearest_other_copy_Å": "3.56 to 3.99", "mean_bader_charge_e": -0.34, "work_function_eV": 5.39, "largest_move_of_a_slab_atom_Å": 0.13, "the_last_copy's_wavenumbers_cm-1": "65 69 302 366 370 1953", "structure_Å": "C 4.38 1.51 1.08; O 4.28 1.58 2.23; C 6.42 4.65 1.06; O 6.31 4.75 2.20; C 3.93 8.50 1.24; O 4.02 8.43 2.38; C -1.52 7.65 1.06; O -1.66 7.72 2.20"}}, {"copies": 6, "per_nm²": 6.6, "each_further_copy_eV": {"rev-vdW-DF2": -1.06, "r²SCAN+rVV10": -1.05, "optB88-vdW": -1.06, "RPBE": -0.61, "range": "0.45 eV, 48% of their mean size (0.01 eV without RPBE)", "signs": "agree"}, "mean_of_all_copies_eV": {"rev-vdW-DF2": -1.1, "r²SCAN+rVV10": -1.1, "optB88-vdW": -1.1, "RPBE": -0.66}, "in_rev-vdW-DF2": {"copies_by_their_bonds": {"C to 1 Zr": 6}, "bonds_to_the_slab_Å": {"C–Zr": "2.26"}, "to_the_nearest_other_copy_Å": "3.70", "mean_bader_charge_e": -0.33, "work_function_eV": 5.55, "largest_move_of_a_slab_atom_Å": 0.13, "the_last_copy's_wavenumbers_cm-1": "60 63 294 365 385 1966", "structure_Å": "C 4.30 1.57 1.07; O 4.16 1.66 2.21; C 6.36 4.63 1.07; O 6.23 4.73 2.22; C 3.86 8.54 1.24; O 3.94 8.49 2.39; C -1.52 7.70 1.07; O -1.66 7.79 2.22; C 1.80 5.47 1.24; O 1.88 5.42 2.39; C -0.26 2.40 1.24; O -0.18 2.35 2.39"}}, {"copies": 8, "per_nm²": 8.7, "each_further_copy_eV": {"rev-vdW-DF2": -0.42, "r²SCAN+rVV10": -0.51, "optB88-vdW": -0.41, "RPBE": 0.11, "range": "0.62 eV, 171% of their mean size (0.10 eV without RPBE)", "signs": "differ, but only by RPBE's"}, "mean_of_all_copies_eV": {"rev-vdW-DF2": -0.93, "r²SCAN+rVV10": -0.95, "optB88-vdW": -0.92, "RPBE": -0.46}, "in_rev-vdW-DF2": {"copies_by_their_bonds": {"C to 1 Zr": 6, "C to 1 Si": 2}, "bonds_to_the_slab_Å": {"C–Si": "1.82 to 1.86", "C–Zr": "2.25 to 2.26"}, "to_the_nearest_other_copy_Å": "2.81 to 3.21", "mean_bader_charge_e": -0.41, "work_function_eV": 5.5, "largest_move_of_a_slab_atom_Å": 0.2, "the_last_copy_is_bonded": "C to 1 Si", "the_last_copy's_wavenumbers_cm-1": "89 130 341 358 416 1947", "structure_Å": "C 3.49 8.79 1.21; O 3.40 8.85 2.36; C 6.21 4.29 1.03; O 6.04 4.26 2.18; C -1.28 7.98 1.03; O -1.32 8.14 2.18; C 2.04 5.58 1.21; O 2.26 5.61 2.34; C -0.88 5.04 1.97; O -0.79 4.99 3.11; C -0.27 2.14 1.21; O -0.21 1.93 2.34; C 4.36 1.52 1.03; O 4.25 1.59 2.18; C 5.82 7.21 1.21; O 5.77 7.23 2.37"}}, {"copies": 10, "per_nm²": 10.9, "each_further_copy_eV": {"rev-vdW-DF2": -0.17, "r²SCAN+rVV10": -0.26, "optB88-vdW": -0.15, "RPBE": 0.48, "range": "0.74 eV, 279% of their mean size (0.11 eV without RPBE)", "signs": "differ, but only by RPBE's"}, "mean_of_all_copies_eV": {"rev-vdW-DF2": -0.78, "r²SCAN+rVV10": -0.81, "optB88-vdW": -0.77, "RPBE": -0.28}, "in_rev-vdW-DF2": {"copies_by_their_bonds": {"C to 1 Zr": 6, "C to 1 Si": 4}, "bonds_to_the_slab_Å": {"C–Si": "1.82 to 1.86", "C–Zr": "2.20 to 2.25"}, "to_the_nearest_other_copy_Å": "2.73 to 3.00", "mean_bader_charge_e": -0.45, "work_function_eV": 5.42, "largest_move_of_a_slab_atom_Å": 0.24, "the_last_copy_is_bonded": "C to 1 Zr", "the_last_copy's_wavenumbers_cm-1": "143 151 313 404 413 1884", "structure_Å": "C 6.42 4.24 1.01; O 6.33 4.20 2.17; C 2.15 5.27 1.17; O 2.37 5.14 2.30; C 1.11 7.98 1.95; O 1.16 7.85 3.09; C -0.75 2.35 1.16; O -0.86 2.28 2.31; C 1.84 1.47 1.13; O 1.87 1.72 2.26; C -0.75 5.15 1.95; O -0.59 5.13 3.09; C 4.70 1.67 1.01; O 4.71 1.77 2.16; C 5.52 6.97 1.13; O 5.30 6.85 2.26; C -1.65 7.78 1.00; O -1.82 7.89 2.14; C 7.47 -0.20 1.16; O 7.49 -0.07 2.32"}}], "denser_layers": "With 12 copies DFT's relaxations left no such layer: a copy rose out of contact with the slab (7 starts). So the last row is where the search ended, and a real layer may saturate before or after it.", "whether_the_methods_agree_on_further_copies": {"margin_eV": 0.05, "on_each_member's_sign": {"agree": 3, "disagree": 2}, "on_each_pair's_order": {"agree": 9, "disagree": 0, "too_close_to_tell": 1}}, "run_times": ["a search for a fragment's layers with the learned potential PET-MAD (84 atoms): 2,135 s on 16 vCPUs (Intel Xeon).", "anneals by molecular dynamics, and relaxations with a learned potential, and not DFT, 7 runs (56 to 80 atoms): 33 to 124 s each on one shared H100.", "relaxations with a learned potential, and not DFT, 7 runs (56 to 80 atoms): 1 to 4 s each on one shared H100.", "rev-vdW-DF2 relaxation of a slab in our DFT code, 33 runs (54 to 80 atoms): 18 to 686 s each on 16 vCPUs (AMD EPYC, Intel Xeon).", "rev-vdW-DF2 single point on a slab in our DFT code, with a search for lower electronic states, 7 runs (54 to 74 atoms): 11 to 686 s each on 16 vCPUs (AMD EPYC, Intel Xeon).", "r²SCAN+rVV10 single point on a slab in our DFT code, with a search for lower electronic states, 6 runs (54 to 74 atoms): 54 to 162 s each on 16 vCPUs (AMD EPYC, Intel Xeon).", "optB88-vdW single point on a slab in our DFT code, with a search for lower electronic states, 6 runs (54 to 74 atoms): 29 to 58 s each on 16 vCPUs (AMD EPYC, Intel Xeon).", "RPBE single point on a slab in our DFT code, with a search for lower electronic states, 6 runs (54 to 74 atoms): 16 to 43 s each on 16 vCPUs (AMD EPYC, Intel Xeon).", "rev-vdW-DF2 force constants of an adsorbate by finite differences in our DFT code, 5 runs (56 to 74 atoms): 125 to 345 s each on 16 vCPUs (AMD EPYC, Intel Xeon)."]}